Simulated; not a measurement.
{"formula": "Ba2MgZn", "space_group": "P4/mmm", "property": "optical response and colour of a metal", "method": {"name": "r²SCAN", "program": "dft", "known_error": "In our tests on 21 metals, its reflectance near 633 nm missed the measured one by 4 percentage points in the median, but by 19 to 28 in copper, TiN and AuAl₂, and in an earlier test by 38 in VN."}, "notes": ["The spectrum is that of independent particles, without local fields or spin–orbit coupling. The free electrons' damping isn't calculated, but taken as 0.1 eV. The transitions between bands are smeared by 0.1 eV, and their lifetimes, which would smooth peaks and dips, are left out.", "A reflectance is a flat surface's at normal incidence, and the colour is that of its mirror reflection in daylight. They and ε are means over polarisations. The film is free-standing and has that mean ε, and the sunlight is AM1.5G. The sphere is far smaller than the wavelength, and a value for a range is a mean over photon energy. The dip is the lowest clear local minimum from 390 to 750 nm, and its place is only rough.", "The lowest plasmon is taken as the first energy at which ε₁ rises through zero with an ε₂ under 2, or under 5 if that zero is sharp. The strongest peak of energy loss can lie far higher."], "caution": "The crystal's structure or ground state is in some doubt; see the notes after the results.", "structure": {"cell": {"a": 5.979, "c": 4.238}, "sites": [["Ba", "2e", 0, 0.5, 0.5], ["Mg", "1a", 0, 0, 0], ["Zn", "1c", 0.5, 0.5, 0]], "relaxed_in": "r²SCAN", "starting_structure": "a calculated one from the Alexandria database"}, "values": {"unscreened_plasma_energy_of_free_electrons_eV": 4.14, "least_unscreened_plasma_energy_over_polarisations_eV": 4.06, "polarisation_of_plasmon_and_onset": "none, as they are those of the mean ε", "lowest_plasmon_eV": 7.87, "interband_onset_eV": null, "reflectance_percent": {"450 nm": 53, "550 nm": 62, "633 nm": 50, "650 nm": 48}, "permittivity_at_633_nm": {"ε1": -1.2, "ε2": 15}, "dip_in_reflectance": {"wavelength_nm": 690, "reflectance_percent": 46}, "interband_ε2": {"0.5 eV": 35, "0.75 eV": 32, "1 eV": 24, "1.25 eV": 12, "1.5 eV": 9.5, "2 eV": 15, "3 eV": 6.2, "5 eV": 2.2}, "plasmonic_quality_−ε1/ε2_at_633_nm": 0.08, "colour_CIELAB": {"L*": 82, "a*": -10, "b*": 5, "C*": 11}, "sunlight_absorbed_by_an_opaque_piece_percent": 39, "daylight_through_a_10_nm_film_percent": 33, "width_of_hyperbolic_range_eV": 0.0, "absorption_of_a_small_sphere_in_water_um2_per_um3": {"400 to 700 nm": 32, "700 to 1350 nm": 9.9}, "mean_interband_ε2_from_800_to_2500_nm": 22}, "ground_state": {"method": "r²SCAN", "program": "dft", "energy_above_hull_meV_per_atom": 66, "magnetic_order": "none"}, "notes_on_the_results": {"notes": ["The free electrons' plasma energy is 4.14 eV (4.1 across c and 4.3 along c). With the transitions between bands, the lowest plasmon lies at 7.87 eV, where the mean ε₁ rises through zero and ε₂, with the free electrons' part, is 0.58. By axis, the lowest plasmons are: 7.86 eV across c and 7.90 eV along c.", "Up to 8 eV, the mean ε₂ of the transitions between bands has local peaks of 15 at 2.0 eV and 5.8 at 3.7 eV. It is already over 1 at 0.3 eV, the lowest energy that is looked at, so no onset is given. A clear window, in which it stays under 1 just above the plasmon, is looked for only where the plasmon lies under 5 eV.", "Between 0.5 and 5 eV, a small sphere of it in water absorbs with its most prominent peak at 4.80 eV, where its cross-section for each volume is 171 μm² per μm³ and ε is −2.4 + 2.2i. The sphere's plasmon needs ε₁ near −3.5 and a small ε₂.", "The remaining notes are on the crystal's structure and ground state.", "Another structure of this formula, one from Alexandria in space group P4/mmm too but with its atoms arranged differently, lies 30 meV per atom below the crystal."]}, "run_times": {"this_property": ["r²SCAN single point with independent-particle optics (4 atoms, 350 k-points, 175-point k-mesh for the optics, 74 bands, k·p interpolation between the k-points): 32 s on 4 vCPUs (Intel Xeon)."]}}